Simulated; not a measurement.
{"formula": "La4UN5", "space_group": "I4", "property": "band gap", "method": {"name": "HSE06, without phonons or spin–orbit coupling", "program": "dft", "known_error": "In our tests HSE06 left no gap in two magnets that are measured to have one of about 1 eV or more."}, "notes": ["The calculation keeps the crystal's symmetry, so it could miss a gap that needs orbitals or charges to order, or atoms to pair.", "The remaining notes are on the crystal's structure and ground state.", "A partly filled 5f shell has several states in r²SCAN, and a calculation can end in one that is up to 0.1 eV per atom above the lowest, with another gap and another ranking of the magnetic orders. In our tests, r²SCAN's volumes for metals with moments on uranium ran from 4% too small to 7% too large. In our tests against measurement, r²SCAN bound U₂N₃ too strongly, by 0.12 to 0.15 eV per atom, though it had UN's formation energy right.", "DFT can miss strong correlation in the 5f bands of uranium, so the real states at the Fermi level may be quite different.", "r²SCAN can give a metal moments that are too large, or that the real one lacks, and can choose the wrong order."], "caution": "The crystal's structure or ground state is in some doubt; see the notes after the results.", "values": {"band_gap_eV": 0.0}, "structure": {"cell": {"a": 8.189, "c": 5.222}, "sites": [["La", "8c", 0.1016, 0.3001, 0], ["U", "2a", 0, 0, 0.4913], ["N", "2a", 0, 0, 0.0315], ["N", "8c", 0.089, 0.2612, 0.4973]], "relaxed_in": "r²SCAN", "starting_structure": "a calculated one from the Alexandria database"}, "ground_state": {"method": "r²SCAN", "program": "dft", "energy_above_hull_meV_per_atom": 15, "band_gap_eV": 0.0, "band_gap_with_spin_orbit_eV": 0.0, "magnetic_order": "antiferromagnetic"}, "notes_on_the_results": {"notes": ["The remaining notes are on the crystal's structure and ground state.", "The ground state's moments on uranium are the spins alone, without the orbital moments that spin–orbit coupling brings. The real moments on uranium, and their order, may be quite different, and in many such metals they vanish."]}, "run_times": {"this_property": ["HSE06 single point with band energies (20 atoms, 54 k-points, bands at 10 k-points, spin-polarised): 26 min on 16 vCPUs (Intel Xeon).", "HSE06 single point with band energies (20 atoms, 54 k-points, bands at 10 k-points, spin-polarised): 16 min on 32 vCPUs (Intel Xeon).", "PBEsol+U single point, 3 runs (20 atoms, 8 k-points, spin-polarised): 19 to 30 s each on 4 vCPUs (Intel Xeon), summing to 72 s.", "PBEsol+U search for the lowest filling of the orbitals (20 atoms, 8 k-points, spin-polarised, light settings): 3.5 min on 4 vCPUs (Intel Xeon).", "Together these used 16 vCPU-hours."]}}